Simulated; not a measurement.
{"fragment": "CCCCC", "formula": "C5", "face": "θ-CuAl₂(101)", "about": "Part of a network of reactions for the thermal atomic layer deposition of CuAl2 on itself. The slab was cut from the crystal at rev-vdW-DF2's lattice (a = 6.044, c = 4.870 Å), and is 6.3 Å thick, with its lowest 42% of atoms held and Al and Cu outermost. In rev-vdW-DF2 its surface energy is 20% above that of the lowest face that was tried, (001), at chemical potentials midway between those of the film's equilibria with its two neighbouring solids. In rev-vdW-DF2's tests of this slab with Cl, CO and an adatom, a finer k-mesh than the energies' moved an energy of adsorption by up to 0.03 eV (2.5%), a wider cell (where the site was the same) by 0.01 eV (1.1%), and more held layers by 0.11 eV (10.4%), where the percentages are of those energies' mean size. By rev-vdW-DF2's static energies this ending would take up more Al even at the film's Al-poor limit, so a lone fragment here binds to a face that would probably be partly covered. The film is taken to be this form of the crystal, though it may grow in another, or be amorphous.", "method": "Plane-wave PAW DFT. rev-vdW-DF2 made the structures and vibrations, from starts that learned potentials proposed, and r²SCAN+rVV10, optB88-vdW and RPBE are single points on those structures. optB88-vdW is close kin to rev-vdW-DF2, so their agreement shows little, and RPBE has no dispersion, so it binds large fragments too weakly. A star marks what is adsorbed. Each fragment is alone in its cell on a clean face, where a film that grows is crowded and rough. Energies are electronic, with no zero-point energy unless they say so. The slab is Al48Cu24, with its lowest 30 atoms held, in a cell of 1.41 nm² by 22.5 Å, with a dipole correction. Its k-mesh is 2×2 shifted for structures and 3×3 shifted for energies, which are extrapolated from a Gaussian smearing of 0.2 eV. Each energy had a search for lower electronic states. rev-vdW-DF2's also tested for a magnet, and the other methods have spin only where it found one. Free molecules and solids were relaxed in rev-vdW-DF2 too, in cells and meshes of their own, and each method has one cutoff for them and the slab. Atoms count as bonded within 1.22 times the sum of their covalent radii plus 0.1 Å, and hollows of different stacking aren't told apart. Wavenumbers are with the slab held still, so by the reduced mass the stretch of a bond to one of its atoms is too low, by up to about half where that atom is much the lighter.", "search": "The learned potential PET-MAD relaxed 112 starts, which were made by docking it at random sites. It then tried 96 changes to the lowest. Another learned potential relaxed 144 more starts. DFT relaxed 5 of the proposed structures.", "known_errors": ["Against 9 binding energies of H, O and small molecules on Ru, Rh and Ir, derived from measurements, the mean absolute error was 0.33 eV (29% of the mean size) in rev-vdW-DF2, 0.49 (43%) in r²SCAN+rVV10, 0.33 (29%) in optB88-vdW and 0.29 (25%) in RPBE. In rev-vdW-DF2, all of them were too strong. RPBE's error is mostly that of NH₃ and two alkanes, which it binds too weakly or not at all. In rev-vdW-DF2, 7 differences between them of over 0.2 eV (0.61 on average) were 25% off, and 100% had the right sign. So rev-vdW-DF2 missed our pass mark (0.2 eV and 25%, with differences under 50% off and 85% right in sign). Trends between faces are barely tested. No measured case had a halogen, a precursor or a large ligand, or was on Mo or a compound.", "No measured case had B, Si, P, a bare cluster or a C–C scission, and the error in an energy of formation grows with each atom.", "A random 75 early fragments were searched again, about three times as hard and from another seed. In rev-vdW-DF2 that found a state over 0.1 eV lower (3% of a mean formation energy) in 6 of them, by at most 0.8 eV. The larger ones among them had had about 50 to 65 starts on PET-MAD, where later ones have 112."], "formation_energy_eV": {"reaction": "5 CH4(g) → CCCCC* + 10 H2(g)", "rev-vdW-DF2": 9.72, "r²SCAN+rVV10": 10.58, "optB88-vdW": 9.54, "RPBE": 10.94, "range": "1.40 eV, 14% of their mean size (1.04 eV without RPBE)", "signs": "agree"}, "formation_energy_per_atom_eV": {"rev-vdW-DF2": 1.94, "r²SCAN+rVV10": 2.12, "optB88-vdW": 1.91, "RPBE": 2.19}, "in_rev-vdW-DF2": {"bonded": "C to 1 Al and 1 Cu; C to 1 Al (×2); C to 2 Al and 1 Cu", "bonds_to_the_slab_Å": {"C1–Al(s)": [1.94], "C1–Cu(s)": [2.15], "C3–Al(s)": [2.06], "C4–Al(s)": [2.37], "C5–Al(s)": [1.99, 2.19], "C5–Cu(s)": [2.12]}, "own_bonds_Å": {"C1–C2": 1.27, "C2–C3": 1.38, "C3–C4": 1.36, "C4–C5": 1.29}, "bader_charge_e": -2.87, "bader_charges_e": {"C1": -0.67, "C2": -0.36, "C3": -0.46, "C4": -0.42, "C5": -0.97}, "work_function_eV": {"clean": 4.6, "with_it": 4.8}, "d_band_centre_of_the_bonded_atoms_when_clean_eV": -3.3, "largest_move_of_a_slab_atom_Å": 0.76, "poses_and_their_eV_above_it_on_the_structures_mesh": [["C to 1 Al and 1 Cu; C to 1 Al (×2); C to 2 Al and 1 Cu", 0.0], ["C to 2 Al and 1 Cu (×2); C to 1 Al and 1 Cu", 0.13], ["C to 2 Al and 1 Cu (×2); C to 1 Al", 0.14], ["C to 1 Al and 1 Cu (×3); C to 1 Al (×2)", 0.15]], "structure_Å": "C1 0.00 0.00 1.29; C2 -0.55 -1.12 1.52; C3 -1.30 -2.27 1.43; C4 -0.82 -3.54 1.31; C5 -0.36 -4.64 0.81; Cu(s) 1.19 -0.92 -0.24; Al(s) -0.13 1.50 0.06; Al(s) -2.80 -2.05 0.03; Al(s) 0.23 -3.27 -0.80; Cu(s) -2.07 -4.86 -0.42; Al(s) -0.14 -6.48 0.06"}, "notes_on_the_results": {"doubts": ["It moves an atom of the slab by 0.76 Å, so it doesn't simply lie on the face as that was cut."]}, "run_times": ["a search for a fragment's poses with the learned potential PET-MAD (77 atoms): 467 s on 16 vCPUs (AMD EPYC).", "relaxations with a learned potential, and not DFT (77 atoms): 11 s on one shared H100.", "rev-vdW-DF2 relaxation of a slab, 6 runs (72 to 77 atoms): 53 to 191 s each on 16 vCPUs (AMD EPYC, Intel Xeon).", "rev-vdW-DF2 single point on a slab, with a search for lower electronic states, 3 runs (72 to 77 atoms): 18 to 315 s each on 16 vCPUs (AMD EPYC, Intel Xeon).", "r²SCAN+rVV10 single point on a slab, with a search for lower electronic states, 2 runs (72 to 77 atoms): 152 to 350 s each on 16 vCPUs (Intel Xeon).", "optB88-vdW single point on a slab, with a search for lower electronic states, 2 runs (72 to 77 atoms): 28 to 51 s each on 16 vCPUs (AMD EPYC).", "RPBE single point on a slab, with a search for lower electronic states, 2 runs (72 to 77 atoms): 21 to 47 s each on 16 vCPUs (AMD EPYC).", "rev-vdW-DF2 force constants of an adsorbate by finite differences in the DFT code (77 atoms): 1,466 s on 16 vCPUs (Intel Xeon)."]}